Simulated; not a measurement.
{"formula": "Pb9O4Br10", "space_group": "P4/n", "property": "relaxed structure and formation energy", "method": {"name": "r²SCAN+rVV10", "program": "dft"}, "notes": ["A learned potential took the relaxation's first steps, and DFT finished it. No distortion of lower symmetry was looked for, except any that an order of spins or orbitals brings, so the crystal may be unstable against one.", "The values with spin–orbit coupling rest on a further run, with no atom moved. All the others leave it out. In our tests on four compounds of Pb, formation energies lay 0.12 eV per atom below measured enthalpies on average without the coupling, and 0.03 below with it.", "The hull is built from a list of measured and predicted phases of these elements, in the same method. Most of those were relaxed by a learned potential and then loosely by DFT, which in a few left the potential's cell as it was.", "Without spin–orbit coupling, which lowers free atoms of Tl, Pb, Bi and Po, the cohesive energy is too high.", "A label such as Pb1 counts that element's sites, in the structure's order.", "The formation energy is relative to fcc Pb, O₂ molecules and solid Br₂.", "Our list of phases has no other structure of this formula, so none was compared.", "The gap in r²SCAN+rVV10 is typically 20 to 30% too narrow, by our tests.", "With spin–orbit coupling a gap in r²SCAN+rVV10 is usually too narrow, so it needn't be nearer the real one than the gap without."], "caution": "Some of these results are doubtful; see the notes after them.", "structure": {"origin_choice": 2, "cell": {"a": 12.263, "c": 8.308}, "sites": [["Pb", "2c", 0.25, 0.25, 0.2173], ["Pb", "8g", 0.0081, 0.6778, 0.1881], ["Pb", "8g", 0.1093, 0.6977, 0.6462], ["O", "8g", 0.1403, 0.7063, 0.3739], ["Br", "2a", 0.25, 0.75, 0], ["Br", "2c", 0.25, 0.25, 0.8821], ["Br", "8g", 0.0421, 0.1228, 0.1253], ["Br", "8g", 0.0657, 0.1283, 0.5806]], "relaxed_in": "r²SCAN+rVV10", "before_relaxation": {"source": "a calculated one from the Materials Project", "space_group": "P4/n", "origin_choice": 2, "cell": {"a": 12.4, "c": 8.471}, "sites": [["Pb", "2c", 0.25, 0.25, 0.2065], ["Pb", "8g", 0.0097, 0.6763, 0.1913], ["Pb", "8g", 0.1107, 0.6983, 0.6446], ["O", "8g", 0.1405, 0.7068, 0.375], ["Br", "2a", 0.25, 0.75, 0], ["Br", "2c", 0.25, 0.25, 0.8809], ["Br", "8g", 0.0418, 0.1242, 0.1257], ["Br", "8g", 0.0638, 0.128, 0.5876]]}}, "values": {"formation_energy_eV_per_atom": -1.188, "energy_above_hull_meV_per_atom": 0, "cohesive_energy_eV_per_atom": 3.54, "band_gap_eV": 3.1, "gap_is_direct": false, "least_direct_gap_eV": 3.17, "density_g_per_cm3": 7.25, "volume_Å3_per_atom": 27.16, "magnetic_order": "none", "formation_energy_with_spin_orbit_eV_per_atom": -1.081, "band_gap_with_spin_orbit_eV": 2.54, "least_direct_gap_with_spin_orbit_eV": 2.6, "dimensions_of_bonding": 3, "is_polar": false, "nearest_neighbours_Å": {"Pb–O": 2.27, "Pb–Br": 2.78, "O–Br": 3.43}, "neighbours": {"Pb1": "5 Br (1 at 2.78 and 4 at 3.09 Å)", "Pb2": "1 O at 2.27 Å and 7 Br at 2.89 to 3.62 Å", "Pb3": "3 O (1 at 2.30, 1 at 2.32 and 1 at 2.37 Å) and 4 Br at 3.28 to 3.56 Å [2 more Br at 3.83 to 3.92 Å]", "O": "4 Pb at 2.27 to 2.37 Å", "Br1": "4 O at 3.43 Å and 8 Pb at 3.47 Å", "Br2": "5 Pb (1 at 2.78 and 4 at 3.34 Å)", "Br3": "5 Pb at 3.09 to 3.62 Å", "Br4": "3 Pb (1 at 2.89, 1 at 3.19 and 1 at 3.28 Å)"}, "shortest_distances_of_other_pairs_Å": {"Pb–Pb": 3.56}, "lowest_mixture_of_other_formulas": [{"formula": "Pb3O2Br2", "space_group": "Pnma", "share_of_atoms": 0.609, "formation_energy_eV_per_atom": -1.26, "structure_is_from": "the Materials Project"}, {"formula": "PbBr2", "space_group": "Pnma", "share_of_atoms": 0.391, "formation_energy_eV_per_atom": -1.055, "structure_is_from": "the Materials Project"}], "energy_above_that_mixture_meV_per_atom": -8}, "notes_on_the_results": {"notes": ["Through its 5 Br, Pb1 shares faces with 4 Pb, and corners with 8 Pb (Pb–Br–Pb 89 to 156°). Through its 1 O and 7 Br, Pb2 shares faces with 5 Pb, edges with 5 Pb, and corners with 7 Pb. Through its 3 O and 4 Br, Pb3 shares faces with 5 Pb, edges with 2 Pb, and corners with 7 Pb.", "The relaxed crystal is itself among the listed phases, one from the Materials Project, and the Materials Project or the COD lists a sample in its space group.", "No moments survive from a start with parallel spins.", "The band gap is indirect, from A to M. The least direct gap lies at M.", "Its band edges weren't searched for again with spin–orbit coupling, so its gap with that may be too wide."], "on_the_method": {"known_error": "On compounds with a large volume per atom in our tests, it missed measured formation enthalpies by 0.06 eV per atom and volumes by 1.7% on average. Its competing phases and elements may have used any of our builds. Put on one zero, their energies agreed within 0.13 meV per atom in nine of ten, but about one magnetic run in fifty ended in another state."}}, "run_times": {"relaxation_and_ground_state": ["The learned potential PET-MAD, first guess at the structure, which DFT may not use (46 atoms): 18 s on 4 vCPUs (AMD EPYC).", "r²SCAN+rVV10 single point, 2 runs (46 atoms, 8 k-points): 11 s and 23 s (spin-polarised) on 16 vCPUs (AMD EPYC).", "r²SCAN+rVV10 relaxation, 2 runs (46 atoms): 28 s (45 k-points, 2 steps) and 33 s (8 k-points, 8 steps) on 16 vCPUs (AMD EPYC).", "r²SCAN+rVV10 single point with band energies, 2 runs (46 atoms, 8 k-points): 22 s (bands at 20 k-points) and 40 s (bands at 36 k-points) on 16 vCPUs (AMD EPYC).", "r²SCAN+rVV10+SOC single point with band energies (46 atoms, 8 k-points, bands at 10 k-points): 49 s on 16 vCPUs (AMD EPYC).", "Together these used 56 vCPU-minutes."]}}